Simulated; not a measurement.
{"formula": "InP", "space_group": "F-43m", "property": "a dopant's or impurity's charge states, levels and formation energy", "of": {"defect": "Pb on In's site"}, "series": ["Guests on In's site in InP (F-43m)", "Pb on In's site in different crystals"], "results": {"r²SCAN+rVV10": {"method": {"name": "r²SCAN+rVV10 supercell at one k-point, searched from several starting structures in PBEsol, corrected for its size, and set against HSE06's band edges, with the energies of the states that are stable or nearly so from a larger supercell of 128 atoms at four k-points", "program": "VASP 6.6.1 for the supercells and the alignment of the band edges, and our DFT code for the host's permittivities, gap in HSE06 and competing phases, with our own scripts for the search, the relaxations and the size correction", "known_error": "As it's run here, 16 levels of single donors were 0.12 eV from measured ones on average, or 39% of their mean depth. It gave no value for 4 more, which may be the harder ones. The tests of the method as it's run here weren't blind: the calculation, and our rules for which values count, were refined after results on those cases had been seen, though nothing was fitted to them. With earlier builds and no larger supercell, a blind test missed our pass mark on 20 donors, whose depths were 0.15 eV from measured ones on average (75% of the mean depth). Formation energies were checked only for 8 interstitial 3d metals in Si, and were 0.43 eV (16%) from measured ones on average, and mostly too low.", "formation_energies": "They are VASP's, all shifted by under 0.01 eV, which is our DFT code's difference from it on single points at a charge of +1, each with its own elements. That is because VASP's PAW files here are lighter."}, "values": {"host_band_gap_in_HSE06_eV": 1.42, "stable_charges": [1, 0], "further_charges_may_be_stable": true, "transition_levels": [{"charges": "+1/0", "above_valence_band_eV": null, "below_conduction_band_eV": null}], "formation_energy_with_fermi_level_at_valence_band_top_eV": {"+1": -0.05, "0": null}, "formation_energy_with_fermi_level_in_mid_gap_eV": 0.66, "growth_for_these_energies": {"favours_the_defect": "most", "chemical_potentials_from_elements_at_0_K_eV": {"Pb": -0.02, "In": -0.66}, "in_equilibrium_with": ["solid Pb₃P₂ from Alexandria", "solid PbP₇ from the Materials Project"]}, "unpaired_electrons": {"+1": 0, "0": 1}}, "bader_charges": {"method": "Bader's partition of r²SCAN+rVV10's density in our DFT code, on VASP's structures and spins, in units of e. They are usually much smaller than formal charges.", "by_the_cell's_charge": {"+1": {"guest": 0.77, "atom_that_it_replaces": 0.97, "nearest_neighbours": [{"element": "P", "count": 4, "mean_charge": -0.85, "in_the_perfect_crystal": -0.97}]}}}, "second_code": {"method": "Our DFT code repeated the stable states in r²SCAN+rVV10 as single points on VASP's structures and spins, with its own PAW files and its own energies of the elements. It then searched each for a lower electronic state, with the spin free and the atoms held. The structures, the band edges, any change in a larger supercell and any hydrogen-like estimate are taken from the first calculation, so those aren't checked. For a localised carrier only the closed shell at its structure was repeated, since its energy is taken from that.", "formation_energy_from_the_elements_in_mid_gap": {"VASP_eV": 1.29, "dft_eV": 1.3, "difference_as_percent": 0.3}, "search_by_charge": {"+1": "It found no state more than 0.05 eV lower."}}}, "HSE06": {"method": {"name": "HSE06 supercell at one k-point, with the atoms relaxed from where r²SCAN+rVV10 left them after a search in PBEsol, and corrected for its size, with r²SCAN+rVV10's changes of energy in a larger supercell of 128 atoms at four k-points", "program": "Our DFT code, after the semilocal runs in VASP 6.6.1, with our own scripts for the search, the relaxations and the size correction", "known_error": "As it's run here, 19 levels of single donors were 0.10 eV from measured ones on average, or 32% of their mean depth. It gave no value for 1 more, which may be the harder ones. The tests of the method as it's run here weren't blind: the calculation, and our rules for which values count, were refined after results on those cases had been seen, though nothing was fitted to them. With an earlier build of VASP, no larger supercell and the atoms held, a blind test missed our pass mark on 20 donors, whose depths were 0.13 eV from measured ones on average (59% of the mean depth)."}, "values": {"host_band_gap_eV": 1.42, "stable_charges": [1, 0], "further_charges_may_be_stable": true, "transition_levels": [{"charges": "+1/0", "above_valence_band_eV": null, "below_conduction_band_eV": null}]}}, "DD-RSH-CAM": {"method": {"name": "DD-RSH-CAM supercell at one k-point, with the atoms relaxed from where r²SCAN+rVV10 left them after a search in PBEsol, and corrected for its size, with r²SCAN+rVV10's changes of energy in a larger supercell of 128 atoms at four k-points", "program": "Our DFT code, after the semilocal runs in VASP 6.6.1, with our own scripts for the search, the relaxations and the size correction", "known_error": "As it's run here, 20 levels of single donors were 0.15 eV from measured ones on average, or 50% of their mean depth, and mostly too deep. The tests of the method as it's run here weren't blind: the calculation, and our rules for which values count, were refined after results on those cases had been seen, though nothing was fitted to them. With an earlier build of VASP, no larger supercell and the atoms held, a blind test missed our pass mark on 17 donors, whose depths were 0.19 eV from measured ones on average (79% of the mean depth)."}, "values": {"host_band_gap_eV": 1.45, "stable_charges": [1, 0], "further_charges_may_be_stable": true, "transition_levels": [{"charges": "+1/0", "above_valence_band_eV": null, "below_conduction_band_eV": null}]}}}, "formation_energy_from_the_elements_in_mid_gap": {"about": "The guest comes from its element at 0 K, and any atom that it replaces returns to its own, so no compound limits their chemical potentials. The Fermi level is in the middle of HSE06's gap, and each method has its own lowest charge there. The elements have r²SCAN's structures and magnetic orders in each method, but for weak moments and moves worth under 0.05 eV, and any change that r²SCAN found in a larger supercell is added in each. Unless it's noted otherwise, the r²SCAN and rev-vdW-DF2 values are VASP's, shifted by our DFT code's difference from it on single points in r²SCAN. The HSE06 value comes from the same code and supercells as its levels, with no dispersion forces. The rev-vdW-DF2 value comes from single points in VASP on r²SCAN's structures and spins, at each charge within 0.5 eV of the lowest in r²SCAN. HSE06's and rev-vdW-DF2's formation energies haven't been checked against measurements.", "r²SCAN+rVV10": {"program": "VASP, shifted towards our DFT code", "charge": 1, "energy_eV": 1.3}, "HSE06": {"no_value": "It isn't settled in this method."}, "rev-vdW-DF2": {"program": "VASP, shifted towards our DFT code", "charge": 1, "energy_eV": 1.22}, "agreement": {"on_the_sign": "they agree", "spread_eV": 0.08, "spread_as_percent_of_the_mean_size": 6}}, "explaining_quantities": {"about": "These are for the first supercell, and the charges that came out stable, except those whose energy is only an estimate. Each functional relaxes from the last one's structure, and stops once it's predicted to gain under 8 meV more (16 in r²SCAN, after its first step), so distances may be a few hundredths of an Å off its own minimum, or still the last one's. One k-point can split bonds that should be equal, by as much as 6% for a soft centre in a narrow gap, and so a splitting of that size doesn't show a real distortion. A guest's move off its site may be false too. Orbitals are Kohn–Sham ones at the supercell's one k-point, which misses the band edges, and count from that functional's own valence-band top with no correction for the cell's charge, so they aren't transition levels. The nearest atoms needn't all be bonded.", "host_band_edges_on_r²SCAN+rVV10's_structure_with_the_mean_potentials_aligned": {"r²SCAN+rVV10": {"valence_band_top_eV": 0.0, "conduction_band_bottom_eV": 1.06}, "HSE06": {"conduction_band_bottom_eV": 1.18}}, "host_static_permittivity_in_r²SCAN_principal_values": [12.5, 12.5, 12.5], "r²SCAN+rVV10": {"moments_and_shares": "within VASP's atomic spheres", "nearest_atoms_of_the_replaced_atom_Å": {"P": [2.54, 2.55, 2.55, 2.55]}, "by_charge": {"+1": {"no_atom_moved_in_this_functional": true, "nearest_atoms_Å": {"P": [2.61, 2.61, 2.61, 2.61]}, "guest_off_its_site_Å": 0.03, "largest_move_of_a_host_atom_Å": 0.09, "the_cell's_moment_μB": 0, "highest_filled_orbital": {"eV": -0.14, "percent_on_the_guest": 0}, "lowest_empty_orbital": {"eV": 1.21, "percent_on_the_guest": 26}}, "0": {"is_settled": false, "nearest_atoms_Å": {"P": [2.68, 2.69, 2.69, 2.69]}, "guest_off_its_site_Å": 0.07, "largest_move_of_a_host_atom_Å": 0.18, "percent_of_the_trapped_carrier_on_the_guest": 25}}}, "HSE06": {"moments_and_shares": "Hirshfeld's and Voronoi's, in our DFT code", "nearest_atoms_of_the_replaced_atom_Å": {"P": [2.54, 2.55, 2.55, 2.55]}, "by_charge": {"+1": {"is_settled": false, "no_atom_moved_in_this_functional": true, "nearest_atoms_Å": {"P": [2.61, 2.61, 2.61, 2.61]}, "guest_off_its_site_Å": 0.03, "largest_move_of_a_host_atom_Å": 0.09, "the_cell's_moment_μB": 0, "highest_filled_orbital": {"eV": -0.2, "percent_on_the_guest": 0}, "lowest_empty_orbital": {"eV": 1.71, "percent_on_the_guest": 16}}}}, "DD-RSH-CAM": {"moments_and_shares": "Hirshfeld's and Voronoi's, in our DFT code", "nearest_atoms_of_the_replaced_atom_Å": {"P": [2.54, 2.55, 2.55, 2.55]}, "by_charge": {"+1": {"is_settled": false, "no_atom_moved_in_this_functional": true, "nearest_atoms_Å": {"P": [2.61, 2.61, 2.61, 2.61]}, "guest_off_its_site_Å": 0.03, "largest_move_of_a_host_atom_Å": 0.09, "the_cell's_moment_μB": 0, "highest_filled_orbital": {"eV": -0.19, "percent_on_the_guest": 0}, "lowest_empty_orbital": {"eV": 1.84, "percent_on_the_guest": 16}}}}}, "structure": {"host": {"relaxed_in": "r²SCAN+rVV10", "relaxed_by": "our DFT code", "cell": {"a": 5.886}, "sites": [["In", "4a", 0, 0, 0], ["P", "4c", 0.25, 0.25, 0.25]], "starting_structure": "a measured one from the Crystallography Open Database"}, "defect_in_r²SCAN+rVV10": {"supercell_vectors_Å": [[-8.829, 0.0, 8.829], [0.0, 8.829, 8.829], [-8.829, 8.829, 0.0]], "the_16_nearest_atoms_from_the_guest_by_charge_Å": {"+1": [["P", 1.49, -1.54, -1.49], ["P", -1.48, -1.54, 1.5], ["P", -1.53, 1.48, -1.52], ["P", 1.52, 1.47, 1.53], ["In", 0.02, 2.93, -2.97], ["In", 2.97, 2.93, -0.03], ["In", -0.02, 2.93, 2.97], ["In", -2.97, 2.94, 0.03], ["In", -2.95, -0.02, 2.96], ["In", 2.96, -0.01, -2.96], ["In", -2.97, -0.07, -2.97], ["In", 2.97, -0.07, 2.97], ["In", -0.03, -2.99, -2.95], ["In", -2.95, -2.99, -0.02], ["In", 2.96, -2.99, 0.03], ["In", 0.04, -3.0, 2.96]], "0, not settled": [["P", -1.52, 1.6, -1.52], ["P", 1.52, 1.61, 1.52], ["P", 1.58, -1.49, -1.59], ["P", -1.59, -1.49, 1.58], ["In", 2.97, -2.89, -0.01], ["In", -0.01, -2.9, 2.96], ["In", 0.01, -2.9, -2.97], ["In", -2.97, -2.9, 0.01], ["In", 2.95, 0.06, 2.95], ["In", -2.95, 0.06, -2.95], ["In", -2.98, 0.07, 2.98], ["In", 2.98, 0.07, -2.98], ["In", 0.01, 3.02, -2.95], ["In", -2.96, 3.02, 0.01], ["In", -0.01, 3.02, 2.95], ["In", 2.96, 3.02, -0.01]]}}}, "notes": {"on all the methods": ["Charges from +1 to −1 were calculated, in a supercell of 54 atoms whose images lie 12.5 Å apart. There, at one mean-value k-point, away from Γ, VASP relaxed 36 defect structures with PBEsol, and then, with r²SCAN+rVV10, the best at each charge that the defect held. A relaxation stops, often at its first step in the second functional, once it is predicted to gain under 4 meV more in the first or 8 meV in the second (16 after its first step), and that gain is counted. One that runs out of steps may have up to 50 meV left. The size correction (after Kumagai and Oba) uses a static permittivity of 12.5. Of the structures in PBEsol, 20 began from random distortions, at charges of +1, 0 and −1. Where PBEsol left other forms near the best there, the lowest few were relaxed in r²SCAN+rVV10 too. Last, two in PBEsol began from the best structure of a nearby charge. That stage, with its finds carried to nearby charges, lowered the first supercell's own state by 0.08 eV at −1.", "Spin–orbit coupling is left out, and could move a level in the 6p shell of Pb by half an eV or more, though hardly one in its 6s shell.", "Only the nearest neighbours are listed, so longer bonds may be left out.", "Every value leaves out spin–orbit coupling, which in r²SCAN+rVV10 narrows the host's gap by 0.03 eV (3%).", "The host was relaxed with its symmetry kept. On a coarser k-mesh that both codes took, VASP's gap with the supercell's PAW files differs from our DFT code's in HSE06 by −0.004 eV (−0.2%), and in DD-RSH-CAM by −0.016 eV (−1.1%).", "DD-RSH-CAM's share of exact exchange comes from the electronic permittivity in r²SCAN, and wasn't made self-consistent. Fitted to the screening in the random-phase approximation on r²SCAN's bands, its inverse range is 1.20 Å⁻¹.", "The search can still miss a lower structure. In 91 settled defects of a random sample, twelve further random starting structures at each charge that they held lowered the least energy at some Fermi level by over 0.1 eV in 11, in r²SCAN's first supercell. The median of those falls was 0.4 eV (17% of the gap), and the largest 1.9 eV. Counting unstable charges too, 27 of 424 states fell by over 0.1 eV. This record's values include no such further random structures.", "At a charge of −1, the stage with random starts replaced the search's earlier state, for a gain of under 0.5 eV. That earlier state didn't go on to any larger supercell or hybrid, where it could be the lower. ", "To scale any error here, 0.1 eV is 7.1% of this crystal's gap in HSE06. The tests and other runs of ours that the methods' notes cite mostly used earlier builds of the programs."], "on r²SCAN+rVV10": ["Aligned by the mean electrostatic potential, HSE06's valence-band top lies 0.24 eV below r²SCAN+rVV10's, and its conduction-band bottom 0.12 eV above r²SCAN+rVV10's, whose gap is 1.06 eV with the supercell's settings. Unless it is said below, a deep level stays put while those edges move, so its depth changes by that edge's shift.", "With r²SCAN+rVV10, VASP also relaxed the states that are stable or nearly so in a larger supercell, of 128 atoms whose images lie 16.6 Å apart, and corrected them likewise. That changed their energies by −0.01 eV at +1, −0.02 eV at 0 and −0.01 eV at 0 with the electron trapped. In that cell they and the perfect crystal were last relaxed with four k-points in place of one, which by itself changed their energies by up to 0.01 eV, except that a state with a trapped or a widely spread carrier kept one, and takes that change from a state without it. The results include those changes, while the structures and the relaxation that follows a capture are the first cell's. Any other charge takes the change of the nearest one that was repeated without a trapped carrier. Counting from the valence-band top, the first cell alone gave (+1/0) at 1.09 eV. Not all of that is settled.", "It isn't known whether the defect can turn negative.", "At a charge of +1, it has 4 P at 2.61 Å, where In had 4 P at 2.55 Å. At a charge of 0 the defect has the localised electron. 25% of its orbital is on one Pb, with 52% in all on four P nearby. The Pb's 4 bonds to P, of 2.61 Å, lengthen by 0.08 Å.", "At a charge of −1 it or the atoms near it can rearrange, but the best such structure that was found misses being stable by 0.40 eV where it comes nearest: it has 4 P at 2.72 to 2.79 Å, where In had 4 P at 2.55 Å, and lies 0.5 Å off the site.", "The following capture's numbers are only for information, and aren't settled, since the energy of one of its two charges isn't. At a charge of 0 the defect can capture a hole from the valence-band top, which frees 1.08 eV. The atoms then move, by 2.4 amu^½ Å in mass-weighted distance, and give 0.24 eV to phonons, so the emission peaks at 0.84 eV. Of that relaxation, 0.04 eV is the correction for the cell's size, mostly for the ions' polarisation beyond it. The motion and its forces are only those within the cell. By the forces that set off that motion, the phonons' mean energy is 31 meV, and so the Huang–Rhys factor is 7.8. That makes the band 0.21 eV wide at half its height in the cold, and 0.28 eV at 300 K. The two states' parabolas cross 0.72 eV up, which is the classical barrier to capture without light. Any error in HSE06's gap passes into these energies.", "At a charge of 0 the electron is loosely trapped. In our tests such ones came out up to 1.1 eV deeper than in HSE06, so that charge's energy and levels aren't settled.", "These numbers aren't settled, and are only for information. With the Fermi level at the valence-band top, the formation energy came out at 1.04 eV at a charge of 0. A localised carrier's energy is from an orbital of the distorted cell without it, and moves with its band edge from r²SCAN to HSE06. Counted from the valence-band top, the runs put the level (+1/0) at 1.08 eV.", "With the Fermi level less than 0.05 eV above the valence-band top its energy is below zero, so it would form until it had pushed the Fermi level back.", "The chemical potentials rest on energies at 0 K in r²SCAN+rVV10, by our DFT code, of the elements, the host and any competing phases, each relaxed within its symmetry and searched for lower magnetic states in small cells. Those phases were picked from lists of known and predicted crystals by earlier calculations and learned potentials' estimates, so one may have been missed. Unmeasured cells that seem to be only the host with a little of the guest weren't counted.", "The potentials depend on a compound of which our lists have no measured structure. If it isn't really so stable, the defect would usually cost less."], "on HSE06": ["Our DFT code then relaxed the perfect cell and four of the defect's structures in HSE06, on the same lattice but without dispersion forces. The perfect cell's atoms hardly moved. The valence-band top is the perfect cell's highest level, moved by HSE06's step from its k-point to the true top, and the gap of 1.4 eV is HSE06's by our DFT code.", "At each structure's end our DFT code searched for a lower electronic state, with the net spin free. The atoms were held in that search, so it can miss a state that is lower only once they have moved. For the states that count it found none more than 0.03 eV lower.", "With r²SCAN+rVV10, VASP also relaxed the states that are stable or nearly so in a larger supercell, of 128 atoms whose images lie 16.6 Å apart, and corrected them likewise. That changed their energies by −0.01 eV at +1 and −0.01 eV at 0. In that cell they and the perfect crystal were last relaxed with four k-points in place of one, which by itself changed their energies by up to 0.01 eV, except that a state with a trapped or a widely spread carrier kept one, and takes that change from a state without it. HSE06 wasn't run in that cell, and its energies at those charges are given the same changes. Any other charge takes the change of the nearest one that was repeated without a trapped carrier. Where its own electron is spread and not trapped, that state takes the change of the one without it.", "As the Fermi level rises through the gap, the defect's charge goes from +1 to 0. (+1/0) isn't settled: at a charge of 0, the study in r²SCAN, with self-interaction taken out, traps its electron, and the hybrid binds it less than that study does, and by under 0.6 eV if at all, starting from a structure from that study. It isn't known whether the defect can turn negative.", "Counting from the valence-band top, the study from r²SCAN+rVV10's energies, in the same gap, has (+1/0) at 1.08 eV. That study's energy at a charge of 0 isn't plain r²SCAN's, whose self-interaction tends to spread a carrier. The trapped electron's energy is taken from its orbital, as calculated in the same structure without that carrier. Not all of that study's levels are settled.", "At a charge of +1, it has 4 P at 2.61 Å, where In had 4 P at 2.55 Å.", "The defect's own relaxation in HSE06 gained 0.00 eV at +1 and 0.01 eV at −1. With self-interaction taken out, the study in r²SCAN traps an electron 0.33 eV from the conduction-band bottom, at a charge of 0. Methods can differ by half an eV or more on such a carrier, even on one structure.", "These further numbers aren't settled. A state at a charge of 0 isn't counted, since a carrier is bound less than in r²SCAN with its self-interaction taken out. If it is counted, then by HSE06's own states, at +1, 0 and −1, (+1/0) lies 0.11 eV below the conduction-band bottom.", "No starting structure put a second electron into the first one's distortion, so a state with two may lie lower than any here, which would deepen its level or add one."], "on DD-RSH-CAM": ["Our DFT code then relaxed the perfect cell and four of the defect's structures in DD-RSH-CAM, on the same lattice but without dispersion forces. The perfect cell's atoms hardly moved. The valence-band top is the perfect cell's highest level, moved by DD-RSH-CAM's step from its k-point to the true top, and the gap of 1.5 eV is DD-RSH-CAM's by our DFT code. DD-RSH-CAM's share of exact exchange falls from 100% at short range to 10% at long range, which is the inverse of the crystal's electronic permittivity, and is half way between at 0.4 Å.", "At each structure's end our DFT code searched for a lower electronic state, with the net spin free. The atoms were held in that search, so it can miss a state that is lower only once they have moved. For the states that count it found none more than 0.03 eV lower.", "With r²SCAN+rVV10, VASP also relaxed the states that are stable or nearly so in a larger supercell, of 128 atoms whose images lie 16.6 Å apart, and corrected them likewise. That changed their energies by −0.01 eV at +1 and −0.01 eV at 0. In that cell they and the perfect crystal were last relaxed with four k-points in place of one, which by itself changed their energies by up to 0.01 eV, except that a state with a trapped or a widely spread carrier kept one, and takes that change from a state without it. DD-RSH-CAM wasn't run in that cell, and its energies at those charges are given the same changes. Any other charge takes the change of the nearest one that was repeated without a trapped carrier. Where its own electron is spread and not trapped, that state takes the change of the one without it.", "As the Fermi level rises through the gap, the defect's charge goes from +1 to 0. (+1/0) isn't settled: at a charge of 0, the study in r²SCAN, with self-interaction taken out, traps its electron, and the hybrid binds it less than that study does, and by under 0.6 eV if at all, starting from a structure from that study. It isn't known whether the defect can turn negative.", "Counting from the valence-band top, the study from r²SCAN+rVV10's energies, in HSE06's gap of 1.4 eV, has (+1/0) at 1.08 eV. That puts (+1/0) 0.33 eV below HSE06's conduction-band bottom. That study's energy at a charge of 0 isn't plain r²SCAN's, whose self-interaction tends to spread a carrier. The trapped electron's energy is taken from its orbital, as calculated in the same structure without that carrier. Not all of that study's levels are settled.", "At a charge of +1, it has 4 P at 2.61 Å, where In had 4 P at 2.55 Å.", "At a charge of −1 it can rearrange, but the best such structure that was found misses being stable by 0.33 eV where it comes nearest: it has 4 P at 2.70 to 2.77 Å, where In had 4 P at 2.55 Å, and lies 0.5 Å off the site.", "The defect's own relaxation in DD-RSH-CAM gained 0.00 eV at +1 and 0.01 eV at −1. With self-interaction taken out, the study in r²SCAN traps an electron 0.33 eV from the conduction-band bottom, at a charge of 0. Methods can differ by half an eV or more on such a carrier, even on one structure.", "These further numbers aren't settled. A state at a charge of 0 isn't counted, since a carrier is bound less than in r²SCAN with its self-interaction taken out. If it is counted, then by DD-RSH-CAM's own states, at +1, 0 and −1, (+1/0) lies 0.05 eV below the conduction-band bottom.", "No starting structure put a second electron into the first one's distortion, so a state with two may lie lower than any here, which would deepen its level or add one."]}, "run_times": ["HSE06 single point, with a search for lower states, in our DFT code (54 atoms): 141 s on 8 vCPUs (AMD EPYC).", "HSE06 relaxation, with a search for lower states, in our DFT code (54 atoms): 51 s on 8 vCPUs (AMD EPYC).", "HSE06 band edges of the host in our DFT code (2 atoms): 5 s on 16 vCPUs (AMD EPYC).", "HSE06 relaxation, with a search for lower states, in our DFT code, 4 runs (54 atoms): 11 to 18 s each on one H200.", "DD-RSH-CAM single point, with a search for lower states, in our DFT code (54 atoms): 185 s on 8 vCPUs (AMD EPYC).", "DD-RSH-CAM relaxation, with a search for lower states, in our DFT code (54 atoms): 76 s on 8 vCPUs (AMD EPYC).", "DD-RSH-CAM band edges of the host in our DFT code (2 atoms): 6 s on 16 vCPUs (AMD EPYC).", "DD-RSH-CAM relaxation, with a search for lower states, in our DFT code, 4 runs (54 atoms): 16 to 30 s each on one H200.", "HSE06 single point of a reference in our DFT code, 2 runs (1 atoms): 15 s each on 8 vCPUs (AMD EPYC).", "r²SCAN+rVV10 single point, with a search for lower states, in our DFT code, 3 runs (54 atoms): 28 to 41 s each on 8 vCPUs (AMD EPYC).", "r²SCAN+rVV10 single point of a reference in our DFT code, 2 runs (1 atoms): 3 s each on 8 vCPUs (AMD EPYC)."]}